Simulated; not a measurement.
{"series": "CuCl* → Cu* + Cl*, on the clean faces of conductors", "what_changes": "the face", "about": "These values are gathered from the members' own records, and the series may have further members that aren't given here. A pair of members is compared in the methods that have both. The methods disagree on it if two put it in opposite orders, each by more than any stated margin, and it's otherwise too close to tell if one is within that margin. Signs are counted likewise. A percentage is null where the mean size is within the margin. Agreement between methods doesn't show that they're right.", "quantities": [{"quantity": "the reaction's energy, in eV", "methods_and_checks": ["Plane-wave PAW DFT. rev-vdW-DF2 made the structures and vibrations, from starts that learned potentials proposed, and r²SCAN+rVV10, optB88-vdW and RPBE are single points on those structures. optB88-vdW is close kin to rev-vdW-DF2, so their agreement shows little, and RPBE has no dispersion, so it binds large fragments too weakly. A star marks what is adsorbed. Each fragment is alone in its cell on a clean face, where a film that grows is crowded and rough. Energies are electronic, with no zero-point energy unless they say so. Against 9 binding energies of H, O and small molecules on Ru, Rh and Ir, derived from measurements, the mean absolute error was 0.33 eV (29% of the mean size) in rev-vdW-DF2, 0.49 (43%) in r²SCAN+rVV10, 0.33 (29%) in optB88-vdW and 0.29 (25%) in RPBE. In rev-vdW-DF2, all of them were too strong. RPBE's error is mostly that of NH₃ and two alkanes, which it binds too weakly or not at all. In rev-vdW-DF2, 7 differences between them of over 0.2 eV (0.61 on average) were 25% off, and 100% had the right sign. So rev-vdW-DF2 missed our pass mark (0.2 eV and 25%, with differences under 50% off and 85% right in sign). Trends between faces are barely tested. No measured case had a halogen, a precursor or a large ligand, or was on Mo or a compound. In all 26 whole reactions that were checked against tabulated enthalpies (of metal halides, carbonyls and RuO₄), all four methods put the way from the gaseous precursor to the film too far uphill, by a mean 1.6 to 1.9 eV a molecule (47% to 57% of the mean size). Their spread doesn't show this error, and how it's shared among the steps is unknown."], "members": [{"member": "Cu(111)", "rev-vdW-DF2": 0.05, "r²SCAN+rVV10": 0.04, "optB88-vdW": 0.07, "RPBE": 0.14}, {"member": "η₂-CuAl(001)", "rev-vdW-DF2": 0.21, "r²SCAN+rVV10": 0.41, "optB88-vdW": 0.14, "RPBE": 0.17}, {"member": "θ-CuAl₂(001)", "note": "Cu* moves distant atoms of the slab by up to 0.63 Å, so its energy may include a change of the face itself.", "rev-vdW-DF2": 0.01, "r²SCAN+rVV10": -0.06, "optB88-vdW": -0.05, "RPBE": 0.04}, {"member": "θ-CuAl₂(101)", "rev-vdW-DF2": -0.16, "optB88-vdW": -0.17}]}, {"quantity": "the barrier, as the rise from the reactants to the highest of them, the top and the products, in eV"}]}